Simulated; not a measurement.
{"formula": "Lu3Co", "space_group": "Pnma", "property": "orbital make-up of the electronic states", "method": {"name": "r²SCAN, with Löwdin's projections of the states", "program": "our DFT code", "known_error": "In our tests on 61 crystals, our DFT code and VASP agreed within 0.05 eV on a centre and 1 point on a share nine times in ten, but another choice of orbitals often changes a share by 10 to 60% of itself, and typically moves a centre by 0.1 eV, or by 0.3 for an early metal's d and 0.7 for a metal's p."}, "notes": ["Our DFT code projects the states on free atoms' orbitals, made orthogonal by Löwdin's method, and our own script averages over energy, so counts and shares are approximate.", "A shell's centre is the mean energy of the middle 80% of its filled states, over all its element's atoms, and its marks are the means around their 10% and 90% points. Its count includes its share of the bonds, so a formally empty shell has one too.", "Energies are from the Fermi level, and states are counted down to −12 eV, or −17 for Lu 5d. A shell may have gaps between its marks, so its centre is a mean and needn't be a level. Weight in a distant band can pull a mark far out, and the centre too.", "Densities of states are of both spins, and are converged to about 5%, except beside narrow peaks and in dips. Those at the Fermi level are averaged over about 0.1 eV, so beside a steep edge they take in its tail.", "The rest of the states lies in shells that aren't named, such as most elements' outer s, or in no orbital, as between the atoms. Most metals' empty p shells aren't projected on, so their neighbours' counts and shares take in part of that weight.", "The d shell of Lu is wide enough to take in part of the neighbours' states, so its weight in the filled states and at the Fermi level can be too high.", "r²SCAN puts Lu's filled 4f levels too high, so their centre is too shallow.", "These states are calculated without spin–orbit coupling, which would split Lu 4f.", "The remaining notes are on the crystal's structure and ground state.", "r²SCAN puts the magnetic metals Cr, Fe and Co too low in energy beside many of their compounds, so one that has been made can seem unstable, most of all where that element is among its competing phases."], "caution": "The crystal's structure or ground state is in some doubt; see the notes after the results.", "values": {"filled_shells": {"Lu 5d": {"electrons_per_atom": 2.1, "centre_eV": -1.65, "lower_mark_eV": -3.3, "upper_mark_eV": -0.3}, "Lu 4f": {"electrons_per_atom": 14.0, "centre_eV": -4.8, "lower_mark_eV": -4.9, "upper_mark_eV": -4.7}, "Co 3d": {"electrons_per_atom": 8.0, "centre_eV": -1.63, "lower_mark_eV": -2.3, "upper_mark_eV": -0.9}}, "states_at_the_fermi_level_per_eV_per_atom": 0.94, "mean_states_per_eV_per_atom_in_ranges_from_the_fermi_level": {"−1.5 to 0 eV": 1.11, "−0.3 to 0 eV": 0.87, "0 to 0.3 eV": 0.92, "0 to 1.5 eV": 1.0}, "shares_at_the_fermi_level_percent": {"Lu 5d": 72, "Co 3d": 14, "the rest": 14}, "states_at_the_fermi_level_per_eV_per_atom_of_its_element": {"Lu 5d": 0.9, "Lu 4f": 0.004, "Co 3d": 0.54}}, "structure": {"cell": {"a": 6.758, "b": 8.991, "c": 6.096}, "sites": [["Lu", "4c", 0.0426, 0.25, 0.1318], ["Lu", "8d", 0.1759, 0.0652, 0.6783], ["Co", "4c", 0.3915, 0.25, 0.964]], "relaxed_in": "r²SCAN", "starting_structure": "a calculated one from the Materials Project"}, "ground_state": {"method": "r²SCAN", "program": "our DFT code", "energy_above_hull_meV_per_atom": 9, "magnetic_order": "antiferromagnetic", "kind_of_order_is_decided_in_this_method": false}, "notes_on_the_results": {"notes": ["Within 1.5 eV of the Fermi level the density of states, per eV and atom and averaged over about 0.1 eV, is highest (2.52) at −1.45 eV. It stays above half of that from −2.28 to −1.12 eV, which reaches beyond those 1.5 eV. Within 1.5 eV of the Fermi level it is lowest (0.65) at −0.95 eV.", "The remaining notes are on the crystal's structure and ground state.", "The magnetic order is undecided, since the lowest states are too close to rank with confidence. DFT often gives a metal weak moments that the real one lacks, so this one's may not be real."]}, "run_times": {"this_property": ["Our DFT code, r²SCAN single point with density of states (16 atoms, 144 k-points, 880-point k-mesh for the density of states, spin-polarised): 14 min on 16 vCPUs (AMD EPYC)."]}}